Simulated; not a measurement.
{"formula": "Sr2InTiS5", "space_group": "Cmc2_1", "property": "altermagnetism and spin splitting", "method": {"name": "r²SCAN", "program": "dft", "known_error": "Its classing of a given order agreed with a second analysis for all 137 antiferromagnets in our tests, and r²SCAN overstated the largest splitting by 40% in the one metal that we set against photoemission (Yang et al., arXiv:2405.12575)."}, "notes": ["These values belong to the calculated collinear order, which may well not be the real one, and another order would have others.", "The remaining notes are on the crystal's structure and ground state.", "r²SCAN can choose the wrong magnetic order, or give one to a crystal that really has none."], "caution": "Some of these results are doubtful; see the notes after them.", "structure": {"cell": {"a": 3.955, "b": 17.092, "c": 12.392}, "sites": [["Sr", "4a", 0, 0.1154, 0], ["Sr", "4a", 0, 0.1392, 0.3812], ["In", "4a", 0, 0.4486, 0.2376], ["Ti", "4a", 0, 0.2192, 0.663], ["S", "4a", 0, 0.0578, 0.6225], ["S", "4a", 0, 0.2858, 0.0358], ["S", "4a", 0, 0.3076, 0.3033], ["S", "4a", 0, 0.3562, 0.683], ["S", "4a", 0, 0.4938, 0.9131]], "relaxed_in": "r²SCAN", "starting_structure": "a calculated one from the Alexandria database"}, "values": {"is_altermagnet": true, "largest_spin_moment_within_a_sphere_μB": 0.8, "wave_type": "d", "mean_splitting_in_the_top_1_eV_of_filled_states_eV": 0.001, "mean_splitting_in_the_bottom_1_eV_of_empty_states_eV": 0.005, "largest_splitting_in_those_filled_states_eV": 0.01, "is_clearly_below_other_sorts_of_order": false, "best_other_order_less_best_altermagnet_meV_per_magnetic_atom": -0.1}, "ground_state": {"method": "r²SCAN", "program": "dft", "energy_above_hull_meV_per_atom": 58, "magnetic_order": "antiferromagnetic"}, "notes_on_the_results": {"notes": ["In the calculated order, spins are parallel out to 3.96 Å, and opposed in all of the Ti–Ti pairs at 6.59 Å and in none at 7.91 Å. The real crystal's pattern can be another.", "It is an altermagnet, of d-wave type. No translation or inversion takes one spin's atoms to the other's, but a twofold screw rotation does. So the two spins' bands are split, with a sign that changes across two surfaces through Γ. Of the orders that were searched, the best that isn't an altermagnet lies within 1 meV per Ti of it, which is too close to rank. That compares the best order of each sort on the structure and k-points of the search's rougher runs, and so leaves out what each gains by relaxing. The two oppose about the same shares of the near pairs of spins, so a list of orders by those shares may show them as one. An order that alternates from cell to cell is no altermagnet. For each of the 5 distinct ways to double the cell, the one that is most like this order was also run, with no atom moved from this order's own relaxed structure. The lowest of those, which alternates across the (010) planes, lies within 1 meV per Ti of it, which is too close to rank. The energy that is given for the best other order counts the lowest of the doubled cells too.", "The splittings leave out spin–orbit coupling, and are between each band and the same band of the other spin at its k-point. A mean splitting is over a mesh of 251 k-points that is skewed to keep off the planes where symmetry allows no splitting. The largest splitting found in the top 1 eV of the filled states is 0.010 eV, between −0.41 and −0.40 eV from the valence top, at a point near k = (0, 0.4, 0.2). Bands are paired in order of energy, which understates a splitting where they cross. Here k is in the reciprocal axes of the conventional cell.", "The remaining notes are on the crystal's structure and ground state.", "Without a U, the gap in r²SCAN of a compound with moments on an open d shell can be several times too narrow."]}, "run_times": {"this_property": ["r²SCAN single point with band energies (18 atoms, 120 k-points, bands at 125 k-points, spin-polarised): 74 s on 16 vCPUs (AMD EPYC).", "r²SCAN single point, 6 runs (spin-polarised): from 22 s (18 atoms, 80 k-points) to 52 s (36 atoms, 40 k-points) on 16 vCPUs (AMD EPYC), summing to 3.9 min.", "Together these used 82 vCPU-minutes."]}}